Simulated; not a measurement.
{"material": "amorphous Al₂Sr₂O₅ on monolayer WS₂", "family": "amorphous insulators on monolayer channels", "design": {"channel": "WS2", "host": "Sr", "guest": "Al", "share": 0.5, "nitrogen": 0}, "what": "one periodic stack of amorphous Al₂Sr₂O₅ and monolayer WS₂, with two interfaces", "formula": "Al28Sr28W12H8O74S24", "method": "A stack is periodic, with one perfect trigonal prismatic sheet of 12 formula units between the two faces of a film of the insulator. The film was melted and quenched alone by the learned potential PET-MAD, with every mass set to 25 u, and four hydrogens on each face, which extra anions balance (two H₂O in an oxide). Restraints kept it within 21 Å, the anions apart, and each hydrogen on an anion near its face. That potential, with D3's dispersion, laid the sheet on the film and set the stack's height. Then r²SCAN+rVV10 relaxed its atoms for up to about eight steps at Γ, and r²SCAN at one other k-point lined up the sheet and the film's middle by the potentials at their atoms. The insulator's edges are medians over 6 cells of the glass alone, which PET-MAD quenched and r²SCAN relaxed. They are from PBE0 with 1/ε∞ of exact exchange, in one snapshot of PET-MAD's zero-point and 300 K vibrations. The sheet is cut from the 2H crystal, as r²SCAN+rVV10 relaxes that. Its edges are the free sheet's in HSE06, each moved as spin–orbit coupling moves r²SCAN's. The code is our DFT code, but for the crystal, the spin–orbit shifts and the glass's ε∞, which are VASP's.", "check_against_measurements": {"summary": "This method failed its check, against 20 barriers for holes by photoemission on MoS₂ and WS₂ of one or more layers. A change of insulator was 1.31 eV off (root mean square), where 0.5 was allowed and predicting no change gives 1.28. The values were 1.0 eV off, and the worst, one each of TiO₂ and ZnO, 2.5 eV. Three changes of channel on silica were 0.95 eV off, against 0.57. Six conduction edges by internal photoemission were from 0.4 eV too low to 1.4 eV too high. These figures are from before hydrogen was tethered to the anions in the melt. The channel's gap, which the barrier for electrons subtracts, is unchecked, as are the density, the permittivity and the bonds.", "properties": {}}, "caveats": ["The barriers rest on the dipoles of the film's faces, which the potential and the assumed amount of hydrogen set, and the standard errors leave that out. The potential feels no long-range field, and nothing keeps a film unpolarised. So a stack's barriers are for the film's middle, between faces whose own can differ by 2 eV. An insulator that is grown on a sheet may meet it quite differently, and its screening of the sheet's gap isn't included.", "A stack has a gap if r²SCAN gives it over 0.3 eV at its one k-point. The others are averaged in, and the mean is unsound if they are the majority.", "By our own rule, a cell is partly crystallised if its cations' strongest Bragg peak is over half a perfect crystal's. Glassy ones have 0.15 to 0.4 of it, and some lie between.", "The hybrid's gaps of these glasses can miss those of real films by about 2 eV either way. Silica's is 9.9 eV against a measured 8.9 (Afanas'ev and Stesmans, 2000).", "The quick quench leaves defects in some films, such as molecules of water, or silicon with under four anions."], "against_photoemission": "This very pair wasn't compared. In the check's Al₂O₃ on monolayer WS₂, the barrier for holes is 0.32 eV above one group's measured value. This design may miss by another amount.", "this_stack": {"electron_barrier_ev": 3.294, "hole_barrier_ev": 0.759, "r2scan_gap_at_one_k_point_ev": 0.792}, "mean_of_all_stacks": {"electron_barrier_ev": 3.237, "hole_barrier_ev": 0.817, "percent_with_a_gap": 100.0}, "partly_crystallised": false, "strongest_bragg_peak_of_the_cations": 0.161, "closest_pair_across_without_hydrogen": {"atoms": "S–O", "angstrom": 2.94}, "hydrogens_on_no_anion": 0, "oxygens_with_two_or_more_hydrogens": 0, "quench_ps": 15.0, "structure_from_learned_potential": {"lattice_angstrom": [[10.97, 0.0, 0.0], [-5.485, 9.5, 0.0], [0.0, 0.0, 27.585]], "sites_fractional": [["W", 0.1756, 0.6771, 0.0581], ["S", 0.8437, 0.3421, 0.9996], ["S", 0.8415, 0.3435, 0.1123], ["W", 0.3431, 0.0109, 0.0582], ["S", 0.0115, 0.6789, 0.0009], ["S", 0.0074, 0.675, 0.1141], ["W", 0.1756, 0.1767, 0.0578], ["S", 0.8431, 0.8439, 0.0014], ["S", 0.8411, 0.8423, 0.1142], ["W", 0.3434, 0.5103, 0.0577], ["S", 0.0096, 0.1758, 0.0011], ["S", 0.0093, 0.1774, 0.1142], ["W", 0.5107, 0.8443, 0.0573], ["S", 0.1773, 0.5119, 0.0019], ["S", 0.1757, 0.5093, 0.1143], ["W", 0.5087, 0.3425, 0.0568], ["S", 0.1759, 0.0097, 0.0019], ["S", 0.1762, 0.0109, 0.115], ["W", 0.6756, 0.6764, 0.0569], ["S", 0.3412, 0.3427, 0.0006], ["S", 0.3438, 0.3441, 0.1141], ["W", 0.8426, 0.0107, 0.0576], ["S", 0.5087, 0.676, 0.0008], ["S", 0.5099, 0.6781, 0.1136], ["W", 0.675, 0.1755, 0.0564], ["S", 0.3425, 0.844, 0.0019], ["S", 0.3437, 0.844, 0.1145], ["W", 0.844, 0.5104, 0.0558], ["S", 0.5073, 0.176, 0.0003], ["S", 0.5111, 0.1786, 0.1138], ["W", 0.0097, 0.8432, 0.0583], ["S", 0.6752, 0.5099, 0.9998], ["S", 0.6783, 0.5088, 0.1117], ["W", 0.0095, 0.3426, 0.0571], ["S", 0.6766, 0.0092, 0.0003], ["S", 0.6763, 0.0115, 0.114], ["O", 0.6893, 0.425, 0.7384], ["Al", 0.3224, 0.3673, 0.6542], ["Al", 0.3476, 0.1733, 0.4703], ["Sr", 0.0411, 0.9988, 0.6835], ["Sr", 0.7901, 0.3538, 0.875], ["O", 0.6444, 0.272, 0.6293], ["O", 0.5191, 0.1937, 0.3283], ["Sr", 0.5539, 0.7232, 0.2597], ["Al", 0.6105, 0.6688, 0.38], ["O", 0.0597, 0.6769, 0.2929], ["Al", 0.2711, 0.537, 0.393], ["O", 0.1702, 0.8539, 0.6895], ["O", 0.1367, 0.0951, 0.8926], ["Al", 0.5439, 0.1048, 0.656], ["O", 0.4628, 0.3584, 0.4805], ["Sr", 0.1719, 0.5259, 0.2662], ["O", 0.821, 0.1858, 0.5781], ["O", 0.0392, 0.6951, 0.5065], ["O", 0.8687, 0.479, 0.5764], ["Al", 0.6356, 0.2036, 0.3733], ["O", 0.5863, 0.0314, 0.3912], ["Sr", 0.0645, 0.485, 0.6232], ["Al", 0.2973, 0.8354, 0.6557], ["Al", 0.9399, 0.2706, 0.3619], ["O", 0.2219, 0.1268, 0.5162], ["Al", 0.8516, 0.2049, 0.251], ["O", 0.2435, 0.3712, 0.8125], ["Sr", 0.0997, 0.2027, 0.5731], ["O", 0.2904, 0.6072, 0.452], ["O", 0.6394, 0.0141, 0.6534], ["Sr", 0.3981, 0.2207, 0.8759], ["O", 0.6658, 0.2223, 0.7986], ["Sr", 0.3766, 0.8335, 0.8882], ["Al", 0.0884, 0.6737, 0.8347], ["Al", 0.8099, 0.8641, 0.5666], ["O", 0.2411, 0.1885, 0.6351], ["O", 0.2469, 0.4348, 0.6121], ["Al", 0.6329, 0.4343, 0.4549], ["O", 0.6285, 0.2786, 0.4317], ["O", 0.8022, 0.0209, 0.2387], ["O", 0.5399, 0.0995, 0.886], ["Sr", 0.3714, 0.3182, 0.3368], ["O", 0.2392, 0.7245, 0.6047], ["O", 0.1783, 0.0758, 0.3141], ["Sr", 0.886, 0.3561, 0.7425], ["Sr", 0.9204, 0.9871, 0.3186], ["O", 0.2042, 0.6033, 0.8435], ["Al", 0.5636, 0.2605, 0.7576], ["O", 0.6356, 0.2491, 0.5297], ["Sr", 0.9113, 0.7533, 0.4452], ["O", 0.9592, 0.2349, 0.3019], ["O", 0.4493, 0.917, 0.8042], ["O", 0.3643, 0.779, 0.2396], ["Sr", 0.7355, 0.5344, 0.6606], ["Sr", 0.8212, 0.5548, 0.3304], ["Al", 0.18, 0.0118, 0.372], ["O", 0.7044, 0.2213, 0.2513], ["Al", 0.4792, 0.4139, 0.2379], ["O", 0.1834, 0.8491, 0.8569], ["O", 0.0123, 0.9471, 0.3951], ["O", 0.5083, 0.1165, 0.717], ["Sr", 0.4518, 0.6797, 0.6193], ["Al", 0.5848, 0.2669, 0.2701], ["O", 0.3685, 0.4647, 0.2661], ["O", 0.8853, 0.996, 0.5187], ["O", 0.9268, 0.2239, 0.6766], ["O", 0.6733, 0.5605, 0.407], ["O", 0.9823, 0.3375, 0.2132], ["O", 0.7039, 0.7455, 0.3271], ["O", 0.927, 0.5988, 0.8645], ["O", 0.895, 0.7636, 0.5727], ["Al", 0.5907, 0.1492, 0.4785], ["O", 0.3105, 0.3926, 0.7166], ["Sr", 0.9918, 0.8339, 0.9016], ["Sr", 0.6003, 0.9339, 0.7363], ["O", 0.9862, 0.2772, 0.4991], ["O", 0.4989, 0.4654, 0.6333], ["Al", 0.02, 0.7042, 0.7136], ["O", 0.1088, 0.3727, 0.3897], ["Al", 0.8369, 0.1266, 0.5185], ["Al", 0.7477, 0.3003, 0.5782], ["Sr", 0.2032, 0.8901, 0.5558], ["Al", 0.6737, 0.8294, 0.8347], ["O", 0.8726, 0.9835, 0.6174], ["Sr", 0.3684, 0.848, 0.4235], ["Sr", 0.0675, 0.1549, 0.4467], ["O", 0.6288, 0.7615, 0.5564], ["O", 0.8356, 0.8411, 0.8457], ["Sr", 0.5051, 0.6176, 0.4899], ["Sr", 0.9808, 0.1018, 0.8266], ["O", 0.719, 0.0074, 0.8276], ["Al", 0.814, 0.0995, 0.6361], ["O", 0.9665, 0.5455, 0.6852], ["Sr", 0.3509, 0.6104, 0.7645], ["O", 0.2401, 0.8923, 0.3625], ["Sr", 0.2942, 0.9669, 0.2723], ["O", 0.5995, 0.7337, 0.7812], ["O", 0.814, 0.3241, 0.3616], ["O", 0.6211, 0.4424, 0.2786], ["O", 0.2842, 0.1569, 0.4108], ["O", 0.4327, 0.2312, 0.2349], ["Al", 0.8836, 0.6192, 0.5417], ["Al", 0.2733, 0.2767, 0.766], ["O", 0.1405, 0.3516, 0.9046], ["O", 0.4086, 0.2392, 0.7857], ["Al", 0.5933, 0.0637, 0.8308], ["Sr", 0.0331, 0.4988, 0.4643], ["Al", 0.1308, 0.7083, 0.3505], ["Sr", 0.268, 0.9609, 0.7718], ["O", 0.005, 0.6363, 0.3963], ["O", 0.8669, 0.1032, 0.3922], ["O", 0.3854, 0.7707, 0.6932], ["O", 0.7469, 0.5514, 0.4981], ["O", 0.4064, 0.0464, 0.4788], ["O", 0.0633, 0.6852, 0.7731], ["O", 0.6369, 0.8066, 0.4224], ["O", 0.1308, 0.1036, 0.7614], ["Sr", 0.7679, 0.6312, 0.791], ["Al", 0.1392, 0.4203, 0.8465], ["Sr", 0.4448, 0.262, 0.5806], ["Al", 0.7048, 0.9905, 0.4191], ["O", 0.5693, 0.5635, 0.1997], ["O", 0.6145, 0.4428, 0.8708], ["O", 0.4291, 0.5423, 0.379], ["O", 0.5503, 0.7511, 0.8837], ["O", 0.3891, 0.0031, 0.6233], ["O", 0.6905, 0.0614, 0.4779], ["O", 0.2563, 0.6518, 0.3523], ["O", 0.968, 0.3313, 0.8242], ["O", 0.8869, 0.7483, 0.7125], ["H", 0.9464, 0.3584, 0.1844], ["H", 0.3679, 0.7935, 0.2049], ["H", 0.8057, 0.0031, 0.2047], ["H", 0.6532, 0.5759, 0.1842], ["H", 0.6598, 0.5197, 0.8933], ["H", 0.1322, 0.1711, 0.9089], ["H", 0.1216, 0.3909, 0.9325], ["H", 0.5197, 0.6529, 0.8883]]}, "structure_after_r2scan": {"lattice_angstrom": [[10.97, 0.0, 0.0], [-5.485, 9.5, 0.0], [0.0, 0.0, 27.585]], "sites_fractional": [["W", 0.1954, 0.7027, 0.0578], ["S", 0.8623, 0.3683, 0.9991], ["S", 0.8605, 0.3694, 0.1121], ["W", 0.3628, 0.0374, 0.0576], ["S", 0.0309, 0.7038, 1.0], ["S", 0.0274, 0.7014, 0.1139], ["W", 0.1949, 0.2018, 0.0571], ["S", 0.8618, 0.8693, 0.0003], ["S", 0.8618, 0.8691, 0.114], ["W", 0.3627, 0.5358, 0.0577], ["S", 0.028, 0.2008, 0.0003], ["S", 0.0285, 0.2024, 0.1141], ["W", 0.5296, 0.8689, 0.057], ["S", 0.1971, 0.538, 0.0012], ["S", 0.1946, 0.5349, 0.1145], ["W", 0.5287, 0.3685, 0.057], ["S", 0.1964, 0.0359, 0.0004], ["S", 0.1953, 0.036, 0.1145], ["W", 0.6947, 0.7022, 0.0571], ["S", 0.3619, 0.369, 0.0002], ["S", 0.3618, 0.3678, 0.114], ["W", 0.862, 0.0362, 0.0571], ["S", 0.5279, 0.7013, 0.0003], ["S", 0.5293, 0.7034, 0.1142], ["W", 0.6939, 0.2016, 0.0561], ["S", 0.3622, 0.87, 0.0011], ["S", 0.3631, 0.8698, 0.1143], ["W", 0.8625, 0.5364, 0.0557], ["S", 0.5274, 0.2023, 0.9995], ["S", 0.5302, 0.2033, 0.1142], ["W", 0.0293, 0.8695, 0.0573], ["S", 0.6943, 0.536, 0.9995], ["S", 0.6978, 0.5356, 0.1127], ["W", 0.0289, 0.3683, 0.0569], ["S", 0.6951, 0.0349, 0.9996], ["S", 0.6953, 0.0367, 0.1138], ["O", 0.6943, 0.4176, 0.7372], ["Al", 0.3173, 0.367, 0.6552], ["Al", 0.3424, 0.1677, 0.4721], ["Sr", 0.0321, 0.9867, 0.6852], ["Sr", 0.7829, 0.3505, 0.872], ["O", 0.6443, 0.2672, 0.6307], ["O", 0.5156, 0.1855, 0.3285], ["Sr", 0.5221, 0.6815, 0.2735], ["Al", 0.6107, 0.6647, 0.3817], ["O", 0.0531, 0.6777, 0.293], ["Al", 0.2693, 0.5317, 0.3907], ["O", 0.1621, 0.843, 0.6845], ["O", 0.1206, 0.0854, 0.8932], ["Al", 0.5399, 0.0974, 0.6541], ["O", 0.4597, 0.351, 0.4824], ["Sr", 0.1546, 0.509, 0.2688], ["O", 0.8303, 0.1877, 0.5832], ["O", 0.0383, 0.6837, 0.5058], ["O", 0.8594, 0.4768, 0.5776], ["Al", 0.6313, 0.1952, 0.3742], ["O", 0.5804, 0.0215, 0.3918], ["Sr", 0.0779, 0.5097, 0.6122], ["Al", 0.2999, 0.8398, 0.6528], ["Al", 0.9357, 0.263, 0.3618], ["O", 0.2162, 0.1219, 0.5175], ["Al", 0.8472, 0.2025, 0.2513], ["O", 0.2482, 0.3612, 0.8152], ["Sr", 0.0956, 0.199, 0.5744], ["O", 0.2909, 0.5956, 0.4503], ["O", 0.6169, 0.9907, 0.6446], ["Sr", 0.3837, 0.2242, 0.8705], ["O", 0.6651, 0.215, 0.7976], ["Sr", 0.3683, 0.8301, 0.8856], ["Al", 0.088, 0.6629, 0.829], ["Al", 0.811, 0.8607, 0.5655], ["O", 0.2328, 0.1869, 0.6375], ["O", 0.2419, 0.4343, 0.613], ["Al", 0.6279, 0.4249, 0.4559], ["O", 0.6243, 0.27, 0.4327], ["O", 0.7989, 0.0214, 0.2406], ["O", 0.5288, 0.0975, 0.885], ["Sr", 0.3664, 0.3092, 0.339], ["O", 0.2583, 0.7375, 0.5999], ["O", 0.1759, 0.0684, 0.3159], ["Sr", 0.8906, 0.3484, 0.7435], ["Sr", 0.9178, 0.9807, 0.3187], ["O", 0.2022, 0.5959, 0.8464], ["Al", 0.5657, 0.2539, 0.7553], ["O", 0.6375, 0.2405, 0.5315], ["Sr", 0.9044, 0.7455, 0.4446], ["O", 0.9583, 0.2347, 0.3012], ["O", 0.4467, 0.912, 0.8033], ["O", 0.3563, 0.7602, 0.2443], ["Sr", 0.7357, 0.5235, 0.6597], ["Sr", 0.8101, 0.5502, 0.3295], ["Al", 0.1749, 0.0057, 0.3742], ["O", 0.7044, 0.2269, 0.25], ["Al", 0.4565, 0.3915, 0.2369], ["O", 0.1752, 0.8393, 0.8508], ["O", 0.0077, 0.9432, 0.3968], ["O", 0.5095, 0.1085, 0.7155], ["Sr", 0.4607, 0.6863, 0.6218], ["Al", 0.576, 0.2586, 0.27], ["O", 0.3402, 0.4332, 0.2654], ["O", 0.8831, 0.9962, 0.5194], ["O", 0.8663, 0.1451, 0.6953], ["O", 0.6591, 0.5467, 0.408], ["O", 0.9732, 0.3355, 0.2117], ["O", 0.7122, 0.7367, 0.3298], ["O", 0.9182, 0.5923, 0.8524], ["O", 0.9025, 0.7663, 0.5688], ["Al", 0.5863, 0.142, 0.4801], ["O", 0.302, 0.3942, 0.7173], ["Sr", 0.9845, 0.8233, 0.8943], ["Sr", 0.6117, 0.9437, 0.7347], ["O", 0.9791, 0.276, 0.5], ["O", 0.4949, 0.4583, 0.6348], ["Al", 0.0254, 0.6873, 0.7114], ["O", 0.1079, 0.3651, 0.3881], ["Al", 0.8326, 0.1252, 0.5209], ["Al", 0.7486, 0.296, 0.5803], ["Sr", 0.1945, 0.8906, 0.5546], ["Al", 0.6634, 0.8232, 0.8345], ["O", 0.8699, 0.9744, 0.6174], ["Sr", 0.362, 0.839, 0.4264], ["Sr", 0.0608, 0.1485, 0.4484], ["O", 0.6304, 0.7545, 0.5571], ["O", 0.8241, 0.8301, 0.8432], ["Sr", 0.5017, 0.6082, 0.4932], ["Sr", 0.9719, 0.0925, 0.8228], ["O", 0.7129, 0.0029, 0.8318], ["Al", 0.798, 0.0761, 0.6388], ["O", 0.9691, 0.5295, 0.681], ["Sr", 0.3364, 0.62, 0.7629], ["O", 0.2329, 0.8841, 0.3658], ["Sr", 0.2858, 0.952, 0.2756], ["O", 0.5899, 0.7326, 0.7802], ["O", 0.8093, 0.3158, 0.3619], ["O", 0.6004, 0.4314, 0.2787], ["O", 0.2794, 0.1519, 0.4126], ["O", 0.4243, 0.2146, 0.2331], ["Al", 0.8818, 0.6145, 0.5403], ["Al", 0.2736, 0.2748, 0.7647], ["O", 0.1718, 0.3649, 0.9079], ["O", 0.4124, 0.2393, 0.7819], ["Al", 0.5873, 0.0585, 0.8312], ["Sr", 0.0267, 0.4896, 0.4603], ["Al", 0.121, 0.7025, 0.3512], ["Sr", 0.27, 0.955, 0.7669], ["O", 0.9912, 0.6269, 0.3952], ["O", 0.8621, 0.0963, 0.392], ["O", 0.3832, 0.7768, 0.6927], ["O", 0.7441, 0.5452, 0.4977], ["O", 0.4017, 0.0415, 0.48], ["O", 0.0977, 0.6666, 0.766], ["O", 0.6352, 0.7999, 0.424], ["O", 0.134, 0.0998, 0.7609], ["Sr", 0.7505, 0.6217, 0.7877], ["Al", 0.1462, 0.4143, 0.8487], ["Sr", 0.4387, 0.2531, 0.5836], ["Al", 0.7011, 0.984, 0.4203], ["O", 0.5465, 0.5453, 0.1993], ["O", 0.6052, 0.4331, 0.8801], ["O", 0.4296, 0.5505, 0.3691], ["O", 0.5411, 0.7425, 0.8839], ["O", 0.381, 0.0113, 0.6228], ["O", 0.6873, 0.0554, 0.4791], ["O", 0.244, 0.6435, 0.352], ["O", 0.9721, 0.323, 0.829], ["O", 0.8918, 0.7307, 0.7159], ["H", 0.9264, 0.3679, 0.1902], ["H", 0.372, 0.7788, 0.21], ["H", 0.7588, 0.9848, 0.2093], ["H", 0.6418, 0.5676, 0.1931], ["H", 0.6452, 0.5285, 0.8914], ["H", 0.1238, 0.168, 0.9075], ["H", 0.1387, 0.401, 0.9332], ["H", 0.4964, 0.6413, 0.8847]]}, "definitions": "The barrier for holes is the channel's valence edge less the insulator's, and that for electrons is the insulator's conduction edge less the channel's. By our own rule, the glass's valence edge passes over one filled level for every 20 anions, which in oxides usually puts it 0.2 to 0.7 eV under the highest, and with nitrogen can put it further. Its conduction edge passes over up to as many empty levels that are spread over fewer than ten atoms.", "run_times": ["r²SCAN and HSE06 on the channel in our DFT code, 2 runs (3 to 12 atoms): 22 to 28 s each on 16 vCPUs (AMD EPYC, Intel Xeon).", "melt, quench and vibrations of the glass with PET-MAD, 6 runs (108 atoms): 1,453 to 2,055 s each on 4 vCPUs (AMD EPYC).", "r²SCAN relaxation of the glass in our DFT code, 6 runs (108 atoms): 130 to 742 s each on 16 vCPUs (AMD EPYC).", "levels of the glass in our DFT code, once with HSE06 and twice with dielectric-dependent PBE0, 6 runs (108 atoms): 203 to 327 s each on 16 vCPUs (AMD EPYC).", "melt and quench of the film with PET-MAD, 16 runs (138 atoms): 808 to 5,448 s each on 4 vCPUs (AMD EPYC, Intel Xeon).", "relaxation of the sheet on the film with PET-MAD and D3, 16 runs (174 atoms): 375 to 2,332 s each on 4 vCPUs (AMD EPYC).", "r²SCAN+rVV10 relaxation of the stack in our DFT code, 16 runs (174 atoms): 80 to 173 s each on 16 vCPUs (AMD EPYC)."]}